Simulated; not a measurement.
{"formula": "Sb2OF8", "space_group": "C2/m", "property": "Bader charges", "method": {"name": "r²SCAN+rVV10, with Bader's analysis of the density", "program": "our DFT code", "known_error": "In our tests on over 100 crystals, our DFT code's and VASP's mean charges of an element differed by 0.01 e in the median, and by about 0.3 e at most, in perchlorates, where our DFT code's match a calculation with all the electrons."}, "notes": ["Sites are numbered by element in the order of the structure's list, and are given only where an element's atoms differ by 0.05 e or more.", "A Bader charge is not an oxidation state: in a salt it's usually smaller, and in an alloy it also counts how the atoms share the space.", "Our own script averages the atoms' charges, and gives any maximum of the density on a bond between two like atoms of a non-metal or metalloid to those atoms.", "The values leave out spin–orbit coupling.", "The remaining notes are on the crystal's structure and ground state.", "The gap of a halide in r²SCAN+rVV10 is typically 25 to 35% too narrow, by our tests."], "structure": {"cell": {"a": 10.249, "b": 6.409, "c": 5.73, "beta": 112.86}, "sites": [["Sb", "4i", 0.1839, 0, 0.0019], ["O", "2a", 0, 0, 0], ["F", "4i", 0.1328, 0, 0.6555], ["F", "4i", 0.282, 0, 0.3493], ["F", "8j", 0.1462, 0.3149, 0.998]], "relaxed_in": "r²SCAN+rVV10", "starting_structure": "a calculated one from the Alexandria database"}, "values": {"mean_charges_e": {"Sb": 3.36, "O": -1.27, "F": -0.68}, "charges_of_unlike_sites_e": {"F1": -0.65, "F2": -0.65, "F3": -0.71}, "mean_basin_volumes_Å3": {"Sb": 8.2, "O": 15.5, "F": 14.9}}, "ground_state": {"method": "r²SCAN+rVV10", "program": "our DFT code", "energy_above_hull_meV_per_atom": 77, "magnetic_order": "none"}, "notes_on_the_results": {"notes": ["The basins leave out 13% of the cell, where the density is under 0.001 electrons per bohr³.", "The remaining notes are on the crystal's structure and ground state.", "Another structure of this formula, one from the Materials Project in space group P2/c, whose strongest bonds, judged by their lengths, form chains, lies 18 meV per atom below the crystal."]}, "run_times": {"this_property": ["Our DFT code, r²SCAN+rVV10 single point with Bader charges (11 atoms, 216 k-points): 10 s on 16 vCPUs (Intel Xeon)."]}}